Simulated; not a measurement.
{"formula": "Y3Cu2Au", "space_group": "P-3m1", "property": "optical response and colour of a metal", "method": {"name": "r²SCAN", "program": "dft", "known_error": "In our tests on 21 metals, its reflectance near 633 nm missed the measured one by 4 percentage points in the median, but by 19 to 28 in copper, TiN and AuAl₂, and in an earlier test by 38 in VN."}, "notes": ["The spectrum is that of independent particles, without local fields or spin–orbit coupling. The free electrons' damping isn't calculated, but taken as 0.1 eV. The transitions between bands are smeared by 0.1 eV, and their lifetimes, which would smooth peaks and dips, are left out.", "A reflectance is a flat surface's at normal incidence, and the colour is that of its mirror reflection in daylight. They and ε are means over polarisations. The film is free-standing and has that mean ε, and the sunlight is AM1.5G. The sphere is far smaller than the wavelength, and a value for a range is a mean over photon energy. The dip is the lowest clear local minimum from 390 to 750 nm, and its place is only rough.", "r²SCAN puts the filled d bands of Cu too high, so any transitions from them begin too low, in a true metal by some tenths of an eV.", "The lowest plasmon is taken as the first energy at which ε₁ rises through zero with an ε₂ under 2, or under 5 if that zero is sharp. The strongest peak of energy loss can lie far higher. Over 8 eV ε₁ often grazes zero, so the plasmon can be many eV wide, and another zero could have counted. Its energy hasn't been tested against measurement."], "values": {"unscreened_plasma_energy_of_free_electrons_eV": 4.4, "least_unscreened_plasma_energy_over_polarisations_eV": 4.31, "polarisation_of_plasmon_and_onset": "none, as they are those of the mean ε", "lowest_plasmon_eV": 12.04, "interband_onset_eV": null, "reflectance_percent": {"450 nm": 29, "550 nm": 35, "633 nm": 52, "650 nm": 57}, "permittivity_at_633_nm": {"ε1": -3.8, "ε2": 5.4}, "dip_in_reflectance": {"wavelength_nm": 430, "reflectance_percent": 28}, "interband_ε2": {"0.5 eV": 61, "0.75 eV": 50, "1 eV": 30, "1.25 eV": 13, "1.5 eV": 7.0, "2 eV": 5.1, "3 eV": 6.7, "5 eV": 7.4}, "plasmonic_quality_−ε1/ε2_at_633_nm": 0.7, "colour_CIELAB": {"L*": 68, "a*": 8, "b*": 11, "C*": 13}, "sunlight_absorbed_by_an_opaque_piece_percent": 38, "daylight_through_a_10_nm_film_percent": 55, "width_of_hyperbolic_range_eV": 0.0, "absorption_of_a_small_sphere_in_water_um2_per_um3": {"400 to 700 nm": 30, "700 to 1350 nm": 6.3}, "mean_interband_ε2_from_800_to_2500_nm": 30}, "structure": {"cell": {"a": 4.96, "c": 12.185}, "sites": [["Y", "2c", 0, 0, 0.2451], ["Y", "2d", "1/3", "2/3", 0.0802], ["Y", "2d", "1/3", "2/3", 0.5843], ["Cu", "1a", 0, 0, 0], ["Cu", "1b", 0, 0, 0.5], ["Cu", "2d", "1/3", "2/3", 0.8389], ["Au", "2d", "1/3", "2/3", 0.333]], "relaxed_in": "r²SCAN", "starting_structure": "a calculated one from the Alexandria database"}, "ground_state": {"method": "r²SCAN", "program": "dft", "energy_above_hull_meV_per_atom": 28, "magnetic_order": "none"}, "notes_on_the_results": {"notes": ["The free electrons' plasma energy is 4.40 eV (4.4 across c and 4.3 along c). The mean ε₁ first rises through zero at 2.28 eV, but with an ε₂ of 6.4 that is too damped to count as a plasmon. The lowest zero that is sharp, or has little loss, is the plasmon at 12.04 eV.", "Up to 8 eV, the mean ε₂ of the transitions between bands has a local peak of 10 at 4.0 eV. It is already over 1 at 0.3 eV, the lowest energy that is looked at, so no onset is given. A clear window, in which it stays under 1 just above the plasmon, is looked for only where the plasmon lies under 5 eV.", "Between 0.5 and 5 eV, a small sphere of it in water absorbs with its most prominent peak at 2.01 eV, where its cross-section for each volume is 40 μm² per μm³ and ε is −3.1 + 5.3i. By 5 eV that cross-section has risen further, to 71. The sphere's plasmon needs ε₁ near −3.5 and a small ε₂.", "From 4.59 eV to 4.66 eV, ε₁ is negative for one polarisation and positive for another. But to count as hyperbolic it has to be larger in size than ε₂ in both, and no such range is 0.05 eV wide. Within that stretch it comes nearest at 4.63 eV, where ε is 0.22 + 9.6i across c and −0.25 + 9.6i along c."]}, "run_times": {"this_property": ["r²SCAN single point with independent-particle optics (12 atoms, 243 k-points, 195 bands, k·p interpolation between the k-points): 1.8 min on 4 vCPUs (Intel Xeon)."]}}